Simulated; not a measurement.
{"formula": "Pu2Ir5B4", "space_group": "Fmmm", "property": "electric field gradients and quadrupole couplings", "method": {"name": "r²SCAN", "program": "dft", "known_error": "These runs use the DFT code's usual PAW data, as the ground state did."}, "notes": ["The gradients are for atoms at rest. Vzz is the tensor's principal value of largest size. A coupling is the size of eQVzz/h, for the isotope's tabulated quadrupole moment Q (Stone, IAEA, INDC(NDS)-0833, 2021). A site's number counts its element's sites in the structure's order.", "Spin–orbit coupling is left out, which can move the gradients at and beside Pu and Ir. In our tests it moved some heavy elements' by next to nothing, and Bi's in Bi₂Se₃ by over half.", "The gradients are those of the magnetic state, whose order, uneven filling of the orbitals or slight distortion can give a site a gradient or an asymmetry that the structure's symmetry forbids. Where it makes a site's atoms differ, the largest is given. An NQR line leaves out the hyperfine field of that order, which would split it.", "The remaining notes are on the crystal's structure and ground state.", "A partly filled 5f shell has several states in r²SCAN, and a calculation can end in one that is up to 0.1 eV per atom above the lowest, with another gap and another ranking of the magnetic orders. In our tests, r²SCAN's volumes for metals with moments on plutonium ran from 6% too small to 10% too large.", "The ground state's moments on plutonium are the spins alone, without the orbital moments that spin–orbit coupling brings. The real moments on plutonium, and their order, may be quite different, and in many such metals they vanish.", "DFT can miss strong correlation in the 5f bands of plutonium, so the real states at the Fermi level may be quite different.", "r²SCAN can give a metal moments that are too large, or that the real one lacks, and can choose the wrong order."], "caution": "Some of these results are doubtful; see the notes after them.", "structure": {"cell": {"a": 5.503, "b": 9.929, "c": 11.278}, "sites": [["Pu", "8i", 0, 0, 0.3613], ["Ir", "4a", 0, 0, 0], ["Ir", "8e", 0.25, 0.25, 0], ["Ir", "8f", 0.25, 0.25, 0.25], ["B", "16m", 0, 0.1582, 0.1319]], "relaxed_in": "r²SCAN", "starting_structure": "a calculated one from the Open Quantum Materials Database"}, "values": {"sites": {"Pu": {"Vzz_1e21_V_per_m2": null}, "Ir1": {"Vzz_1e21_V_per_m2": -21.1, "asymmetry": 0.52, "Vzz_axis": "along c", "isotope": "191Ir", "quadrupole_coupling_size_MHz": 417, "highest_NQR_line_MHz": 218}, "Ir2": {"Vzz_1e21_V_per_m2": 14.0, "asymmetry": 0.11, "Vzz_axis": "along b", "isotope": "191Ir", "quadrupole_coupling_size_MHz": 276, "highest_NQR_line_MHz": 138}, "Ir3": {"Vzz_1e21_V_per_m2": 12.4, "asymmetry": 0.16, "Vzz_axis": "along b", "isotope": "191Ir", "quadrupole_coupling_size_MHz": 245, "highest_NQR_line_MHz": 123}, "B": {"Vzz_1e21_V_per_m2": 0.77, "asymmetry": 0.68, "isotope": "11B", "quadrupole_coupling_size_MHz": 0.758, "highest_NQR_line_MHz": 0.407}}}, "ground_state": {"method": "r²SCAN", "program": "dft", "energy_above_hull_meV_per_atom": 0, "magnetic_order": "ferromagnetic"}, "notes_on_the_results": {"notes": ["In 10²¹ V/m², Vzz comes out as −33.0 (asymmetry 0.71) at Pu. That isn't given as a value, since the f shell may be partly filled, and this calculation can't be relied on for which of its orbitals are filled.", "By Löwdin's projections in the DFT code, Ir1's d orbitals hold 7.77 electrons, and dxy + dx²−y² − (dxz + dyz)/2 − dz² is +0.04, with z along the axis of Vzz; Ir2's d orbitals hold 7.81 electrons, and dxy + dx²−y² − (dxz + dyz)/2 − dz² is −0.12, with z along the axis of Vzz; Ir3's d orbitals hold 7.77 electrons, and dxy + dx²−y² − (dxz + dyz)/2 − dz² is −0.30, with z along the axis of Vzz. These counts move charge from anions to cations, so they compare only between sites with like neighbours, and to about 0.03 electron. A positive imbalance makes Vzz more positive, but uneven p orbitals, which aren't counted, often outweigh it.", "The gradient at Ir1, Ir2 and Ir3 is less sure than the known error says.", "At B, a coarser mesh of k-points may change the gradient by up to a quarter, or by 0.04 × 10²¹ V/m² where it is small."]}, "run_times": {"this_property": ["r²SCAN single point with electric field gradients (11 atoms, 1,372 k-points, spin-polarised): 72 s on 16 vCPUs (Intel Xeon).", "r²SCAN single point with electric field gradients on a coarser k-mesh as a check (11 atoms, 640 k-points, spin-polarised): 3.8 min on 4 vCPUs (Intel Xeon).", "r²SCAN single point (11 atoms, 768 k-points, spin-polarised): 94 s on 16 vCPUs (Intel Xeon).", "Together these used 60 vCPU-minutes."]}}